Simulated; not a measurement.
{"material": "amorphous Al₅₃Si₂₉B₁₈ oxide", "family": "silicate glasses and oxynitrides", "design": {"base": "Al", "second": "Si", "second_percent": 29, "third": "B", "third_percent": 18, "fourth": null, "fourth_percent": 0, "nitrogen": 0}, "nominal_atomic_percent": {"Al": 20.04, "B": 6.81, "O": 62.19, "Si": 10.96}, "method": "One cell of this glass, which learned potentials quenched from the melt and DFT then relaxed. One cell's values scatter about the glass's. Springs kept the hot anions from pairing. So fast a quench leaves more disorder than a real glass has, and the composition may really crystallise or unmix. VASP then calculated the cells in r²SCAN+rVV10 at one k-point, without spin. A learned potential proposes how the ions follow a strain or a field, and directions in which it slides are pinned. That can leave one cell's modulus a fifth too high. The moduli are Voigt's averages, an upper bound. Neighbours are counted within 1.32 times the cation's usual distance to its three nearest anions, and their means are over the cations. The mean bond length averages each kind of bond's median. The formation energy is from the elements' crystals and molecules, with no correction. The electrons' responses are plain r²SCAN's. The spectrum is of independent electrons on a finer mesh, with the empty bands raised by HSE06's shift. Tauc's line is fitted where α is 30,000 to 200,000 per cm, and no gap is given where it ends well below the cells' lowest transitions. The index is at 633 nm, from ε∞ in a finite field, with that spectrum's dispersion.", "check_against_measurements": {"summary": "Against measurements on dense films and bulk glasses of oxides and oxynitrides, this method's mean error, and its root-mean-square error in a change, were: density 1% low and 5% (45 cases); Young's modulus 18% low and 21% (29 cases); index 1% high and 3% (34 cases); dielectric constant κ 3% low and 37% (76 cases); Tauc gap 13% low and 23% (31 cases, and 1 with no value). Over amorphous materials of all sorts, they were 1% high and 2% for 50 bond lengths, and 1% high and 13% for 53 coordination numbers. No formation energy or thermal conductivity was compared.", "properties": {"density": {"bar": "met", "least_change_taken_as_resolved": "12%"}, "Young's modulus": {"bar": "missed, with an error in a change of 21% (23% among films), against a bar of 11% and 64% for predicting no change", "least_change_taken_as_resolved": "26%"}, "refractive index": {"bar": "missed, with an error in a change of 4.1% among films, against a bar of 3.5% and 19% for predicting no change", "least_change_taken_as_resolved": "7%"}, "dielectric constant κ": {"bar": "missed, with an error in a change of 37% (45% among films), against a bar of 15% and 90% for predicting no change", "least_change_taken_as_resolved": "57%"}, "Tauc gap": {"bar": "missed, with an error in a change of 23%, against a bar of 9% and 39% for predicting no change", "least_change_taken_as_resolved": "26%"}, "mean bond length": {"bar": "missed, with an error in a change of 2.7% among films, against a bar of 2% and 22% for predicting no change", "least_change_taken_as_resolved": "4%"}, "mean coordination number": {"bar": "missed, with an error in a change of 13% (15% among films), against a bar of 10% and 69% for predicting no change", "least_change_taken_as_resolved": "17%"}}}, "atoms_in_the_cell": {"Al": 21, "B": 7, "O": 64, "Si": 11}, "density_g_per_cm3": 2.485, "youngs_modulus_gpa": 83.377, "mean_coordination": 3.974, "mean_bond_length_angstrom": 1.679, "formation_energy_ev_per_atom": -2.985, "static_dielectric_constant": 5.557, "refractive_index": 1.546, "tauc_gap_ev": 6.417, "bulk_modulus_gpa": 60.82, "shear_modulus_gpa": 32.786, "electronic_dielectric_constant": 2.362, "hse06_gap_between_levels_at_gamma_ev": 5.725, "failures": [], "structure_from_the_learned_potential": {"cubic_cell_side_angstrom": 10.976, "positions_angstrom": {"Al": [[4.971, 9.099, 7.466], [10.417, 6.594, 6.108], [4.113, 6.663, 5.155], [9.145, 1.429, 0.585], [7.127, 6.022, 5.426], [10.806, 0.495, 3.105], [3.555, 9.221, 10.351], [1.767, 4.508, 1.674], [8.741, 3.676, 6.391], [10.89, 8.898, 7.741], [7.25, 7.762, 8.284], [3.983, 4.22, 7.141], [9.378, 5.838, 8.465], [7.118, 5.754, 10.834], [2.989, 3.918, 9.777], [2.278, 1.801, 3.354], [1.601, 2.143, 8.203], [4.362, 5.733, 1.058], [9.53, 9.831, 4.992], [8.138, 10.248, 7.579], [6.531, 6.986, 2.861]], "B": [[7.73, 2.064, 8.387], [7.057, 2.753, 10.598], [6.485, 1.474, 1.862], [1.6, 6.23, 4.138], [9.238, 7.209, 3.842], [6.312, 3.141, 5.701], [3.384, 10.938, 8.045]], "O": [[9.648, 9.733, 6.792], [9.513, 2.626, 5.321], [10.356, 5.0, 9.57], [5.353, 10.705, 4.657], [7.073, 4.051, 10.654], [1.951, 5.566, 3.04], [1.27, 8.638, 6.623], [7.933, 10.539, 5.016], [2.829, 5.088, 0.341], [6.648, 1.969, 5.096], [3.906, 5.238, 8.71], [2.747, 2.927, 2.076], [9.91, 7.234, 2.677], [8.371, 9.067, 9.062], [9.008, 10.939, 10.704], [5.4, 7.556, 8.423], [10.657, 0.29, 4.899], [4.04, 2.846, 10.694], [0.791, 2.265, 4.069], [4.934, 4.306, 1.848], [3.199, 7.583, 9.827], [3.515, 5.331, 5.956], [2.296, 0.562, 8.422], [6.261, 8.74, 2.757], [2.393, 10.145, 0.245], [7.543, 6.862, 6.825], [8.039, 0.949, 7.702], [1.073, 8.727, 2.008], [4.008, 9.921, 8.774], [5.69, 6.481, 4.478], [8.056, 6.549, 3.979], [10.361, 7.215, 7.761], [3.006, 3.142, 8.06], [5.331, 6.15, 10.586], [1.597, 0.275, 2.585], [0.602, 6.009, 4.98], [4.124, 10.974, 6.839], [9.712, 2.595, 10.429], [9.563, 5.172, 6.734], [4.999, 9.117, 0.343], [4.564, 7.096, 2.107], [8.125, 3.283, 7.945], [2.696, 10.072, 4.933], [7.201, 6.311, 1.45], [2.517, 7.372, 4.498], [6.971, 1.925, 9.537], [1.246, 3.15, 9.7], [7.921, 6.439, 9.378], [9.708, 7.889, 4.975], [6.657, 9.347, 7.338], [3.445, 1.555, 4.59], [0.6, 2.048, 6.828], [10.906, 9.567, 9.313], [3.6, 9.514, 2.504], [3.973, 8.211, 6.227], [9.789, 8.619, 0.528], [5.306, 3.296, 6.543], [0.277, 4.155, 0.965], [9.997, 9.795, 3.081], [5.133, 1.686, 1.84], [9.942, 1.443, 2.058], [7.064, 0.75, 2.835], [7.232, 4.233, 5.501], [7.331, 1.974, 0.862]], "Si": [[4.397, 6.654, 9.346], [2.473, 8.64, 5.609], [10.898, 1.873, 5.403], [3.912, 0.172, 5.19], [4.267, 2.955, 1.296], [6.782, 0.49, 4.419], [2.188, 9.903, 1.801], [10.425, 8.616, 2.002], [10.809, 3.748, 10.449], [9.544, 9.557, 10.179], [4.907, 8.725, 1.895]]}}, "structure_relaxed_by_dft": {"cubic_cell_side_angstrom": 10.969, "positions_angstrom": {"Al": [[4.97, 9.097, 7.451], [10.412, 6.584, 6.11], [4.116, 6.671, 5.139], [9.124, 1.43, 0.604], [7.124, 6.0, 5.421], [10.814, 0.489, 3.106], [3.565, 9.228, 10.342], [1.759, 4.505, 1.674], [8.736, 3.669, 6.375], [10.889, 8.887, 7.748], [7.233, 7.754, 8.276], [3.966, 4.238, 7.137], [9.352, 5.839, 8.454], [7.104, 5.749, 10.824], [2.977, 3.927, 9.765], [2.284, 1.81, 3.349], [1.583, 2.153, 8.211], [4.354, 5.732, 1.066], [9.54, 9.814, 4.989], [8.138, 10.229, 7.549], [6.544, 6.97, 2.865]], "B": [[7.726, 2.05, 8.375], [7.047, 2.752, 10.582], [6.479, 1.476, 1.86], [1.604, 6.218, 4.141], [9.249, 7.195, 3.834], [6.296, 3.131, 5.703], [3.388, 10.942, 8.034]], "O": [[9.653, 9.71, 6.786], [9.494, 2.612, 5.301], [10.321, 4.997, 9.564], [5.357, 10.671, 4.643], [7.041, 4.05, 10.634], [1.96, 5.545, 3.047], [1.275, 8.633, 6.632], [7.942, 10.524, 5.021], [2.824, 5.086, 0.341], [6.625, 1.943, 5.122], [3.899, 5.246, 8.701], [2.733, 2.926, 2.06], [9.926, 7.224, 2.673], [8.356, 9.058, 9.052], [8.981, 10.93, 10.723], [5.389, 7.558, 8.418], [10.663, 0.282, 4.9], [4.028, 2.845, 10.674], [0.804, 2.266, 4.084], [4.924, 4.302, 1.847], [3.188, 7.59, 9.834], [3.498, 5.342, 5.939], [2.302, 0.582, 8.407], [6.284, 8.723, 2.75], [2.416, 10.165, 0.246], [7.538, 6.824, 6.834], [8.054, 0.932, 7.702], [1.094, 8.724, 1.998], [3.999, 9.906, 8.755], [5.695, 6.476, 4.472], [8.065, 6.534, 3.982], [10.35, 7.208, 7.763], [2.976, 3.165, 8.046], [5.317, 6.149, 10.589], [1.607, 0.28, 2.591], [0.608, 6.009, 4.992], [4.133, 0.005, 6.826], [9.692, 2.59, 10.435], [9.567, 5.158, 6.729], [5.009, 9.103, 0.339], [4.552, 7.095, 2.115], [8.11, 3.274, 7.925], [2.691, 10.074, 4.932], [7.201, 6.295, 1.451], [2.513, 7.377, 4.486], [6.957, 1.914, 9.526], [1.234, 3.16, 9.708], [7.905, 6.44, 9.375], [9.717, 7.882, 4.971], [6.658, 9.328, 7.313], [3.468, 1.558, 4.566], [0.57, 2.052, 6.842], [10.889, 9.578, 9.312], [3.622, 9.525, 2.511], [3.976, 8.211, 6.214], [9.784, 8.611, 0.526], [5.29, 3.32, 6.54], [0.258, 4.179, 0.97], [10.012, 9.779, 3.084], [5.126, 1.686, 1.832], [9.938, 1.436, 2.068], [7.055, 0.754, 2.839], [7.229, 4.217, 5.49], [7.325, 1.984, 0.864]], "Si": [[4.387, 6.659, 9.348], [2.469, 8.638, 5.605], [10.886, 1.868, 5.404], [3.921, 0.171, 5.178], [4.255, 2.952, 1.286], [6.784, 0.478, 4.422], [2.208, 9.907, 1.803], [10.436, 8.607, 1.992], [10.787, 3.751, 10.45], [9.52, 9.557, 10.176], [4.922, 8.718, 1.895]]}}, "run_times": ["melt and quench on the learned potential PET-MAD-S 1.6 (with VASP's single points, to correct its pressure), 6 runs (98 to 103 atoms): 3,100 to 7,082 s each on 4 vCPUs (AMD EPYC, Intel Xeon).", "r²SCAN+rVV10 relaxation in VASP, 6 runs (98 to 103 atoms): 155 to 486 s each on 16 vCPUs (AMD EPYC, Intel Xeon).", "r²SCAN response to a field in VASP, 4 runs (98 to 103 atoms): 475 to 1,154 s each on 16 vCPUs (AMD EPYC).", "r²SCAN+rVV10 force constants in VASP, 4 runs (98 to 103 atoms): 393 to 675 s each on 16 vCPUs (AMD EPYC).", "r²SCAN+rVV10 elastic constants in VASP, 6 runs (98 to 103 atoms): 535 to 1,048 s each on 16 vCPUs (AMD EPYC).", "HSE06 levels in VASP, 4 runs (98 to 103 atoms): 88 to 152 s each on 16 vCPUs (AMD EPYC, Intel Xeon).", "r²SCAN optical spectrum in VASP, 4 runs (98 to 103 atoms): 344 to 495 s each on 16 vCPUs (AMD EPYC, Intel Xeon)."]}